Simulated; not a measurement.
{"material": "amorphous Si₈₃N₁₇ at 2.543 g/cm³", "nominal_atomic_percent": {"N": 17.0, "Si": 83.0}, "how_its_cells_were_made": "Learned potentials (NEPs) cooled 6 melts of about 100 atoms (starting temperature 2600 to 3100 K) at 5.4 to 84 K/ps, at the stated density. Of several coolings of each, the amorphous one of lowest energy was annealed by the learned potential PET-MAD. The amorphous ones were 6 from NEP89. VASP, in r²SCAN+rVV10 without spin, then relaxed each glass's atoms at 0 K. Springs hindered gas molecules from forming while it was hot. The density is an input. So fast a quench leaves far more dangling bonds than a real film has, and the composition may really crystallise or unmix.", "cell": "Number 3 of 6. One cell's values scatter about the glass's.", "atoms_in_the_cell": {"N": 18, "Si": 85}, "structure": {"method": "A learned potential's quench, last relaxed in r²SCAN+rVV10 by our DFT code.", "cubic_cell_side_angstrom": 11.989, "positions_angstrom": {"N": [[1.12, 6.35, 8.81], [11.71, 4.41, 7.16], [7.63, 1.78, 6.67], [9.41, 3.27, 8.24], [9.28, 7.37, 1.39], [10.28, 2.41, 5.69], [3.05, 8.36, 8.2], [11.78, 3.38, 9.84], [0.65, 5.39, 11.36], [2.73, 7.21, 10.82], [8.43, 4.44, 5.81], [8.5, 5.01, 2.97], [0.93, 2.98, 5.12], [11.63, 7.81, 10.91], [3.42, 8.48, 1.14], [10.9, 4.77, 4.43], [2.63, 10.28, 11.12], [10.59, 5.8, 9.25]], "Si": [[1.0, 1.3, 5.63], [5.71, 5.88, 4.41], [6.77, 10.41, 10.55], [11.66, 5.25, 2.93], [4.47, 0.43, 6.41], [7.69, 10.77, 8.39], [11.46, 3.69, 5.62], [1.5, 6.75, 3.5], [6.36, 7.89, 3.2], [3.96, 9.14, 4.51], [1.04, 10.5, 11.87], [0.33, 3.32, 1.77], [11.68, 9.17, 7.84], [4.97, 11.5, 1.69], [1.3, 2.54, 9.54], [9.25, 5.27, 4.53], [2.08, 10.06, 5.41], [4.32, 5.58, 8.27], [6.47, 4.65, 8.6], [11.21, 1.39, 2.44], [9.2, 0.87, 1.35], [9.23, 1.86, 9.3], [10.82, 4.2, 8.61], [2.06, 9.7, 7.72], [1.01, 0.93, 7.95], [9.91, 10.68, 7.44], [3.81, 2.63, 6.6], [6.28, 6.58, 11.74], [6.22, 9.42, 4.95], [9.27, 7.0, 9.13], [10.4, 9.21, 3.93], [3.33, 11.82, 10.55], [10.88, 0.31, 8.76], [0.73, 5.85, 7.2], [8.89, 2.95, 6.58], [3.45, 3.34, 8.79], [6.52, 9.13, 7.21], [11.08, 10.92, 10.61], [9.68, 11.06, 5.14], [0.58, 8.63, 4.46], [7.27, 1.08, 8.26], [5.48, 8.44, 10.41], [10.86, 1.02, 4.78], [3.11, 0.75, 2.57], [6.84, 4.41, 2.85], [7.51, 11.24, 4.41], [7.1, 5.42, 6.46], [3.39, 3.81, 0.48], [5.66, 2.54, 9.24], [9.45, 7.49, 5.24], [7.83, 5.66, 10.32], [1.13, 0.38, 1.3], [3.57, 6.85, 4.67], [10.64, 8.78, 9.86], [0.24, 8.38, 0.46], [11.55, 7.55, 6.23], [9.58, 5.7, 1.75], [9.85, 10.79, 0.55], [7.25, 11.76, 2.19], [9.34, 4.46, 11.77], [2.88, 5.54, 6.38], [2.67, 6.94, 9.12], [2.6, 3.11, 2.56], [0.0, 6.37, 10.11], [6.6, 1.11, 5.45], [3.44, 8.74, 11.41], [11.66, 3.99, 11.51], [5.41, 0.15, 11.46], [8.11, 7.45, 7.12], [2.24, 5.84, 11.88], [7.6, 7.79, 1.27], [2.8, 0.17, 4.8], [10.31, 8.77, 1.68], [4.8, 8.0, 8.19], [6.33, 2.39, 11.48], [4.51, 9.19, 2.27], [5.68, 4.39, 0.68], [6.17, 2.19, 3.34], [2.21, 1.72, 11.54], [3.03, 11.73, 8.24], [2.5, 3.69, 4.93], [8.65, 2.26, 11.56], [2.08, 7.41, 1.48], [5.21, 3.52, 4.89], [7.69, 10.01, 0.62]]}}, "density": {"method": "It's an input.", "g_per_cm3": 2.54}, "pressure": {"method": "The static pressure at that density, in r²SCAN+rVV10 by our DFT code.", "known_error": "It was within 1.5 GPa of VASP's in 19 films. It depends on the quench, and isn't a prediction of a deposited film's stress.", "gpa": 2.8}, "thermal_conductivity": {"method": "Calculated by the harmonic theory of Allen and Feldman, in r²SCAN+rVV10 without spin, by our plane-wave PAW DFT code. That relaxed the cell's atoms again at its volume, to 0.003 eV/Å, and found its force constants by perturbation theory, at 500 eV and the k-point (¼, ¼, ¼). They were interpolated to 4×4×4 wavevectors. The long-ranged forces of the Born charges are left out in this cell, where the filled and empty levels at that k-point, which may be a defect's, lie within 0.5 eV, and the levels there are smeared by 0.05 eV. A mode's diffusivity sums its couplings to the others by the heat flux, and we gave that sum's delta function a Gaussian's standard deviation of 1.2 meV, which is four spacings of the lower half of the modes. The modes have Bose–Einstein statistics, and the structure is frozen at every temperature. Anharmonicity, the long free paths of sound waves, any electrons' heat and a film's interfaces are left out.", "known_error": "It failed its check, and can read far too low. For 17 films of silicon nitride, silicon and carbon at room temperature, it gave a median 0.7 of the measured value, and 0.4 to 1.0 for eight in ten. It told them apart no better than one constant does. Hydrogenated silicon came out at a third of the measured value, and a bulk diamond-like carbon at under a tenth. Three carbon films read 0.8 to 1.5 at room temperature, and 0.4 to 0.9 at 100 K.", "cautions": ["Some of these results are doubtful; see the notes after them."], "at_300_k_w_per_m_k": 0.817, "along_x_y_and_z_at_300_k_w_per_m_k": [0.834, 0.768, 0.848], "by_temperature_w_per_m_k": {"100 K": 0.455, "150 K": 0.621, "200 K": 0.719, "250 K": 0.779, "300 K": 0.817, "400 K": 0.86, "500 K": 0.881, "600 K": 0.894}, "notes_on_the_results": {"cautions": ["In this cell, halving or doubling the Gaussian changes the value at 100 K by 16%."]}}, "run_times": ["r²SCAN+rVV10 relaxation, perturbation theory and Allen–Feldman sums in our DFT code (103 atoms): 686 s on 16 vCPUs (AMD EPYC)."]}